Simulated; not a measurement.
{"formula": "NaBiF6", "space_group": "R-3", "property": "orbital make-up of the electronic states", "method": {"name": "r²SCAN, with Löwdin's projections of the states", "program": "our DFT code", "known_error": "In our tests on 61 crystals, our DFT code and VASP agreed within 0.05 eV on a centre and 1 point on a share nine times in ten, but another choice of orbitals often changes a share by 10 to 60% of itself, and typically moves a centre by 0.1 eV, or by 0.3 for an early metal's d and 0.7 for a metal's p."}, "notes": ["Our DFT code projects the states on free atoms' orbitals, made orthogonal by Löwdin's method, and our own script averages over energy, so counts and shares are approximate.", "A shell's centre is the mean energy of the middle 80% of its filled states, over all its element's atoms, and its marks are the means around their 10% and 90% points. Its count includes its share of the bonds, so a formally empty shell has one too.", "What a shell has below the lowest energy that is counted, as in the 2s bands of N, O and F, is left out, so its count can be short.", "Energies are from the valence-band top, and states are counted down to −12 eV, or −17 for Bi 6s. A shell may have gaps between its marks, so its centre is a mean and needn't be a level. Weight in a distant band can pull a mark far out, and the centre too.", "The shares of the highest filled and the lowest empty state are means over any states that are degenerate with them. Those within 0.3 eV can differ, since a flatter band nearby can outweigh that state.", "The rest of the states lies in shells that aren't named, such as most elements' outer s, or in no orbital, as between the atoms. Most metals' empty p shells aren't projected on, so their neighbours' counts and shares take in part of that weight.", "These states are calculated without spin–orbit coupling, which would split Bi 6p.", "The remaining notes are on the crystal's structure and ground state.", "The gap of a halide in r²SCAN is typically 25 to 35% too narrow, by our tests."], "values": {"filled_shells": {"Bi 6s": {"electrons_per_atom": 0.9, "centre_eV": -7.24, "lower_mark_eV": -7.3, "upper_mark_eV": -7.2}, "Bi 6p": {"electrons_per_atom": 0.8, "centre_eV": -2.81, "lower_mark_eV": -3.0, "upper_mark_eV": -1.7}, "F 2p": {"electrons_per_atom": 5.6, "centre_eV": -0.86, "lower_mark_eV": -2.9, "upper_mark_eV": -0.1}}, "shares_within_0.3_eV_of_the_valence_band_top_percent": {"F 2p": 100}, "shares_within_0.3_eV_of_the_conduction_band_bottom_percent": {"F 2p": 50, "Bi 6s": 36, "the rest": 14}, "shares_of_the_highest_filled_state_percent": {"F 2p": 100}, "shares_of_the_lowest_empty_state_percent": {"F 2p": 46, "Bi 6s": 33, "the rest": 20}}, "structure": {"cell": {"a": 5.311, "c": 15.367}, "sites": [["Na", "3a", 0, 0, 0], ["Bi", "3b", 0, 0, 0.5], ["F", "18f", 0.0118, 0.3121, 0.5761]], "relaxed_in": "r²SCAN", "starting_structure": "a calculated one from the Materials Project"}, "ground_state": {"method": "r²SCAN", "program": "our DFT code", "energy_above_hull_meV_per_atom": 0, "magnetic_order": "none"}, "run_times": {"this_property": ["Our DFT code, r²SCAN single point with density of states (8 atoms, 6×6×6 k-mesh, 13×13×13 k-mesh for the density of states): 8 s on 16 vCPUs (AMD EPYC)."]}}